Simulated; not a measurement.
{"formula": "LiBa2Fe2N3", "space_group": "C2/c", "property": "effective masses", "method": {"name": "r²SCAN without spin–orbit coupling or phonons, as the bare bands' conductivity masses, averaged over each edge's carriers at 300 K", "program": "The DFT code and BoltzTraP2 26.3.1", "known_error": "We have no test on magnets, whose masses depend strongly on the functional."}, "notes": ["A carrier's mass is the harmonic mean over directions.", "The distance to the next band is the least at one k-point, among the states within 0.1 eV of the edge.", "The moments are held in their order, which a real crystal may have lost at 300 K. Another order, even of nearly the same energy, can halve or double a heavy mass.", "Coordinates of k are in the reciprocal axes of the conventional cell.", "The remaining notes are on the crystal's structure and ground state.", "r²SCAN can choose the wrong magnetic order, or give one to a crystal that really has none."], "caution": "Some of these results are doubtful; see the notes after them.", "values": {"electron_mass_mₑ": 2.4, "electron_masses_by_direction_mₑ": {"at 20° from the normal to the ab plane": 1.3, "along b": 3.7, "at 20° from a": 4.7}, "electron_density_of_states_mass_mₑ": 6.4, "effective_density_of_conduction_states_at_300_K_per_cm3": 4.1e+20, "conduction_bottom_at": "zone-boundary point k = (0.5, 0.5, −0.5)", "distance_to_the_next_conduction_band_of_its_spin_eV": 0.04, "hole_mass_mₑ": 0.95, "hole_masses_by_direction_mₑ": {"at 7° from [10−1]": 0.38, "along b": 2.4, "at 8° from [101]": 9.3}, "hole_density_of_states_mass_mₑ": 2.1, "effective_density_of_valence_states_at_300_K_per_cm3": 7.4e+19, "valence_top_at": "Γ", "distance_to_the_next_valence_band_of_its_spin_eV": 0.83}, "structure": {"cell": {"a": 6.877, "b": 11.785, "c": 6.779, "beta": 92.52}, "sites": [["Li", "4e", 0, 0.187, 0.25], ["Ba", "8f", 0.2461, 0.0689, 0.9018], ["Fe", "8f", 0.1347, 0.294, 0.6069], ["N", "4e", 0, 0.5991, 0.25], ["N", "8f", 0.1368, 0.1449, 0.5017]], "relaxed_in": "r²SCAN", "starting_structure": "a calculated one from the Materials Project"}, "ground_state": {"method": "r²SCAN", "program": "dft", "energy_above_hull_meV_per_atom": 0, "magnetic_order": "antiferromagnetic"}, "notes_on_the_results": {"notes": ["HSE06 puts the conduction bottom near k = (0.25, 1, 0.49), so the electrons' masses may differ from these.", "The gap of these bands, 0.71 eV, is well under HSE06's, 1.49, but HSE06 can overstate the gaps of such compounds, so either may be the nearer.", "The remaining notes are on the crystal's structure and ground state.", "Without a U, the gap in r²SCAN of a compound with moments on an open d shell can be several times too narrow."]}, "run_times": {"this_property": ["r²SCAN single point with band energies, 7 runs (16 atoms, 144 k-points, spin-polarised): from 23 s (bands at 1 k-point) to 77 s (bands at 320 k-points) on 16 vCPUs (AMD EPYC), summing to 6.6 min.", "BoltzTraP2, band interpolation and Boltzmann transport (16 atoms, 8 bands, 691 irreducible k-points): 35 s on 4 vCPUs (AMD EPYC).", "Together these used 1.8 vCPU-hours."]}}